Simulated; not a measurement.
{"formula": "K3NaBe2F8", "space_group": "P-3m1", "property": "spin–orbit splittings at the band edges", "method": {"name": "r²SCAN with spin–orbit coupling", "program": "dft", "known_error": "In our tests on 11 semiconductors with no atom heavier than tellurium, r²SCAN's split-off energies were typically 5% under the measured ones (in Carrier and Wei, arXiv:cond-mat/0403409), while its gaps are usually too narrow, and its spin splittings have had only one test against measurement (Sakano et al., arXiv:1205.3005)."}, "notes": ["The bands, and so the gap, were made self-consistent with spin–orbit coupling, with no atom moved.", "The crystal has an inversion, which with time reversal keeps every level twofold, so no band's spins are split.", "The remaining notes are on the crystal's structure and ground state.", "The gap of a halide in r²SCAN is typically 25 to 35% too narrow, by our tests."], "structure": {"cell": {"a": 5.572, "c": 7.141}, "sites": [["K", "1a", 0, 0, 0], ["K", "2d", "1/3", "2/3", 0.3356], ["Na", "1b", 0, 0, 0.5], ["Be", "2d", "1/3", "2/3", 0.7736], ["F", "2d", "1/3", "2/3", 0.9848], ["F", "6i", 0.1831, 0.8169, 0.6903]], "relaxed_in": "r²SCAN", "starting_structure": "a calculated one from the Materials Project"}, "values": {"r²SCAN_gap_without_the_coupling_eV": 7.94, "r²SCAN_gap_with_the_coupling_eV": 7.94, "valence_top_at": "K", "conduction_bottom_at": "Γ", "valence_spin_splitting_meV": 0, "valence_spin_splitting_coefficient_α_eV_Å": 0, "conduction_spin_splitting_meV": 0, "conduction_spin_splitting_coefficient_α_eV_Å": 0}, "ground_state": {"method": "r²SCAN", "program": "dft", "energy_above_hull_meV_per_atom": 0, "magnetic_order": "none"}, "notes_on_the_results": {"notes": ["Without the coupling, neither edge is a threefold level that lies clear of the other bands, so no split-off energy is given."]}, "run_times": {"this_property": ["r²SCAN+SOC single point with band energies (14 atoms, 4×4×4 k-mesh, with a search for the band edges over many further k-points): 6 s on 16 vCPUs (AMD EPYC)."]}}